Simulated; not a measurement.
{"material": "amorphous As₁₇Ag₁₀S₇₃", "nominal_atomic_percent": {"Ag": 10.0, "As": 17.0, "S": 73.0}, "how_its_cells_were_made": "The learned potential PET-MAD-S 1.6 cooled 6 melts of about 100 atoms (starting temperature 1100 to 1200 K) at 12 to 13 K/ps, under 1 GPa and with its pressure corrected to DFT's, to 45% of their starting temperature, and then to 300 K in a few ps. VASP, in r²SCAN+rVV10 without spin, then relaxed each glass's atoms and volume at 0 K. The melts were cooled under a load, which was chosen to bring six trial glasses near their measured densities. So fast a quench leaves more disorder than a real glass has, and the composition may really crystallise or unmix.", "cell": "Number 3 of 6. One cell's values scatter about the glass's.", "atoms_in_the_cell": {"Ag": 10, "As": 16, "S": 71}, "structure": {"method": "A learned potential's quench, last relaxed in r²SCAN+rVV10 by our DFT code.", "cubic_cell_side_angstrom": 13.34, "positions_angstrom": {"Ag": [[8.03, 4.47, 4.73], [5.51, 3.11, 2.97], [6.72, 10.39, 10.39], [12.29, 1.83, 0.34], [11.43, 11.79, 2.25], [12.3, 8.68, 12.84], [0.53, 10.48, 8.64], [7.4, 10.48, 6.54], [9.2, 7.81, 6.44], [2.23, 0.97, 13.08]], "As": [[2.83, 5.78, 5.83], [9.47, 0.74, 7.72], [13.09, 10.86, 5.21], [8.71, 12.27, 10.89], [9.6, 7.06, 2.25], [0.64, 1.39, 10.78], [1.33, 0.91, 7.64], [4.72, 1.56, 7.82], [4.96, 12.88, 4.9], [3.52, 4.36, 0.81], [3.86, 9.14, 6.73], [6.99, 9.31, 2.41], [0.58, 0.97, 3.23], [11.33, 4.78, 0.11], [4.47, 2.97, 10.7], [8.17, 5.11, 7.95]], "S": [[6.91, 7.31, 12.25], [9.37, 3.63, 13.12], [4.46, 8.47, 4.67], [1.42, 11.32, 6.57], [0.56, 11.48, 12.03], [7.85, 3.22, 2.6], [5.26, 7.4, 0.14], [3.05, 5.66, 9.25], [7.73, 9.15, 12.24], [0.05, 3.85, 4.89], [7.56, 4.77, 10.15], [0.63, 13.23, 1.25], [4.37, 5.26, 10.71], [12.73, 8.28, 1.98], [10.42, 11.98, 7.02], [8.81, 9.38, 8.3], [3.31, 13.24, 8.24], [3.16, 3.4, 2.72], [2.09, 7.74, 6.74], [7.96, 12.72, 1.64], [0.34, 10.18, 1.93], [6.76, 6.94, 6.8], [10.56, 10.65, 0.22], [1.09, 4.48, 6.54], [1.3, 2.73, 9.06], [2.41, 11.8, 11.27], [8.56, 6.86, 4.21], [4.23, 2.41, 12.9], [12.19, 2.25, 2.71], [10.6, 6.77, 12.36], [5.66, 8.14, 8.01], [10.34, 10.69, 8.59], [5.94, 11.6, 8.38], [4.81, 1.69, 5.46], [6.03, 7.25, 2.04], [2.02, 7.2, 1.23], [11.47, 1.89, 7.61], [4.47, 13.26, 2.73], [6.82, 2.92, 10.46], [7.34, 12.55, 4.99], [4.05, 11.34, 2.08], [12.14, 2.35, 11.35], [10.72, 6.03, 10.41], [9.43, 0.17, 2.67], [10.53, 12.25, 12.32], [5.62, 10.59, 1.03], [6.85, 13.05, 12.04], [9.76, 0.71, 9.97], [12.52, 6.43, 9.53], [7.28, 0.89, 0.28], [7.95, 4.52, 0.95], [11.05, 8.72, 3.12], [11.19, 3.89, 7.3], [6.02, 9.82, 4.45], [1.25, 4.25, 0.33], [12.4, 12.85, 4.33], [4.13, 5.06, 7.54], [11.64, 7.73, 6.53], [8.5, 0.8, 4.6], [7.46, 3.41, 6.87], [0.96, 5.31, 12.02], [3.53, 10.2, 12.07], [11.18, 5.44, 2.25], [1.35, 10.25, 3.68], [6.49, 0.21, 8.46], [12.28, 8.17, 8.36], [13.07, 9.97, 10.9], [4.47, 9.34, 10.56], [11.35, 4.32, 5.32], [0.1, 13.12, 9.17], [1.39, 7.41, 12.75]]}}, "density": {"method": "The volume that VASP's r²SCAN+rVV10 gave after the learned potential's quench.", "known_error": "It was about 4% under the measured density in 32 chalcogenide glasses and films.", "g_per_cm3": 3.19}, "thermal_conductivity": {"method": "Calculated by the harmonic theory of Allen and Feldman, in r²SCAN+rVV10 without spin, by our plane-wave PAW DFT code. That relaxed the cell's atoms again at its volume, to 0.003 eV/Å, and found its force constants by perturbation theory, at 420 eV and Γ. They were interpolated to 4×4×4 wavevectors. The long-ranged forces of the Born charges are left out in this cell, where the filled and empty levels at that k-point, which may be a defect's, lie within 0.5 eV, and the levels there are smeared by 0.05 eV. A mode's diffusivity sums its couplings to the others by the heat flux, and we gave that sum's delta function a Gaussian's standard deviation of 0.56 meV, which is four spacings of the lower half of the modes. The modes have Bose–Einstein statistics, and the structure is frozen at every temperature. Anharmonicity, the long free paths of sound waves, any electrons' heat and a film's interfaces are left out.", "known_error": "It usually reads low, and it failed its check on changes. For about 35 chalcogenide glasses and films at room temperature, it gave a median of about 0.75 of the measured value, and 0.6 to 1.15 for eight in ten. Most bulk selenides read about 0.7, as did Ge₂Sb₂Te₅, the best-measured film, while one laboratory's films and two Te-rich glasses mostly read high. It followed the changes among bulk Ge–Ga–Se glasses, but among like tellurides it did worse than assuming none. Other temperatures are unchecked, and many such glasses soften or crystallise below 600 K.", "at_300_k_w_per_m_k": 0.191, "along_x_y_and_z_at_300_k_w_per_m_k": [0.18, 0.179, 0.215], "by_temperature_w_per_m_k": {"100 K": 0.168, "150 K": 0.181, "200 K": 0.186, "250 K": 0.189, "300 K": 0.191, "400 K": 0.193, "500 K": 0.194, "600 K": 0.194}}, "run_times": ["r²SCAN+rVV10 relaxation, perturbation theory and Allen–Feldman sums in our DFT code (97 atoms): 612 s on 16 vCPUs (AMD EPYC)."]}